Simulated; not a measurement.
{"series": "Core levels after adsorption of compounds of Ga on bare NiSi(010), in the setting Pnma, whose b is the shortest axis", "what_changes": "the ligands", "about": "These values are gathered from the members' own records, and the series may have further members that aren't given here. A pair of members is compared in the methods that have both. The methods disagree on it if two put it in opposite orders, each by more than any stated margin, and it's otherwise too close to tell if one is within that margin. Signs are counted likewise. A percentage is null where the mean size is within the margin. Agreement between methods doesn't show that they're right.", "quantities": [{"quantity": "Ga 2p3/2 binding energy from the Fermi level, in eV", "methods_and_checks": ["Plane-wave PAW DFT in VASP 6.6.1, as the difference of total energies with and without a core hole, corrected on a surface for the hole's periodic images. Each functional takes the same structure, which r²SCAN+rVV10 in our DFT code relaxed, mostly from a learned potential's proposal. Each element's binding energies are tied to one measured line, so the functionals' agreement on their size shows little, and it's their changes between members that test them. The runs have a frozen core, and on our test molecules r²SCAN's 2p shifts of Al, Si, P and S were on average 6 to 7% larger than all-electron PySCF's, by up to 0.6 eV, and some metals' were off by as large a share or more. A small shift whose initial- and final-state parts nearly cancel can be off by a larger one. A member with unlike atoms of an element gives the sort that its note names. Unless the quantity names an element, that atom can be of another element from one member to the next, as the one that binds comes first. Outside metals each face has its own zero, its vacuum level, so a change of binding energy between faces includes that of their potentials, and spectra wouldn't show it as it stands. Members can differ in their site and coverage, and their own records have the known errors."], "members": [{"member": "GaCl3", "note": "2p3/2 of Ga in GaCl3, bonded to 3 Cl, and to Si of the surface; its own record has a doubt; its sort is unchecked against measurements", "r²SCAN": 1117.5, "RPBE": 1117.36, "PBEsol": 1117.31}, {"member": "GaMe3", "note": "2p3/2 of Ga in GaMe3, bonded to 3 C, and to 2 Ni of the surface; its sort is unchecked against measurements", "r²SCAN": 1116.18, "RPBE": 1116.15, "PBEsol": 1116.13}, {"member": "GaEt3", "note": "2p3/2 of Ga in GaEt3, bonded to 3 C, and to 2 Ni of the surface; its own record has a doubt; its sort is unchecked against measurements", "r²SCAN": 1116.18, "RPBE": 1116.16, "PBEsol": 1116.13}], "agreement": {"margin": 0.1, "all methods": {"on_each_member's_sign": {"agree": 3, "disagree": 0}, "on_each_pair's_order": {"agree": 2, "disagree": 0, "too_close_to_tell": 1}}, "RPBE against r²SCAN": {"on_each_member's_sign": {"agree": 3, "disagree": 0}, "on_each_pair's_order": {"agree": 2, "disagree": 0, "too_close_to_tell": 1}, "mean_difference": -0.0633, "mean_absolute_difference_as_percent_of_the_mean_size": 0.0, "mean_absolute_difference_in_changes_between_members_as_percent_of_their_mean_size": 9.1}, "PBEsol against r²SCAN": {"on_each_member's_sign": {"agree": 3, "disagree": 0}, "on_each_pair's_order": {"agree": 2, "disagree": 0, "too_close_to_tell": 1}, "mean_difference": -0.0967, "mean_absolute_difference_as_percent_of_the_mean_size": 0.0, "mean_absolute_difference_in_changes_between_members_as_percent_of_their_mean_size": 10.6}}}, {"quantity": "shift from the substrate's own line, of a surface atom that the species has changed, in eV", "methods_and_checks": ["Plane-wave PAW DFT in VASP 6.6.1, as the difference of total energies with and without a core hole, corrected on a surface for the hole's periodic images. Each functional takes the same structure, which r²SCAN+rVV10 in our DFT code relaxed, mostly from a learned potential's proposal. Each element's binding energies are tied to one measured line, so the functionals' agreement on their size shows little, and it's their changes between members that test them. The runs have a frozen core, and on our test molecules r²SCAN's 2p shifts of Al, Si, P and S were on average 6 to 7% larger than all-electron PySCF's, by up to 0.6 eV, and some metals' were off by as large a share or more. A small shift whose initial- and final-state parts nearly cancel can be off by a larger one. A member with unlike atoms of an element gives the sort that its note names. Unless the quantity names an element, that atom can be of another element from one member to the next, as the one that binds comes first. Outside metals each face has its own zero, its vacuum level, so a change of binding energy between faces includes that of their potentials, and spectra wouldn't show it as it stands. Members can differ in their site and coverage, and their own records have the known errors."], "members": [{"member": "GaCl3", "note": "2p3/2 of surface Ni bonded to 4 Si, and to Cl of the species; its own record has a doubt; its sort is unchecked against measurements", "r²SCAN": -0.82, "RPBE": -0.81, "PBEsol": -0.79}, {"member": "GaMe3", "note": "2p3/2 of surface Ni bonded to 4 Si, and to C and Ga of the species; its sort is unchecked against measurements", "r²SCAN": -0.68, "RPBE": -0.66, "PBEsol": -0.65}, {"member": "GaEt3", "note": "2p3/2 of surface Ni bonded to 4 Si, and to C and Ga of the species; its own record has a doubt; its sort is unchecked against measurements", "r²SCAN": -0.53, "RPBE": -0.52, "PBEsol": -0.51}], "agreement": {"margin": 0.1, "all methods": {"on_each_member's_sign": {"agree": 3, "disagree": 0}, "on_each_pair's_order": {"agree": 3, "disagree": 0}}, "RPBE against r²SCAN": {"on_each_member's_sign": {"agree": 3, "disagree": 0}, "on_each_pair's_order": {"agree": 3, "disagree": 0}, "mean_difference": 0.0133, "mean_absolute_difference_as_percent_of_the_mean_size": 2.0, "mean_absolute_difference_in_changes_between_members_as_percent_of_their_mean_size": 3.4}, "PBEsol against r²SCAN": {"on_each_member's_sign": {"agree": 3, "disagree": 0}, "on_each_pair's_order": {"agree": 3, "disagree": 0}, "mean_difference": 0.0267, "mean_absolute_difference_as_percent_of_the_mean_size": 3.9, "mean_absolute_difference_in_changes_between_members_as_percent_of_their_mean_size": 3.4}}}, {"quantity": "shift of the named atom's line from the free molecule's, in eV", "methods_and_checks": ["Plane-wave PAW DFT in VASP 6.6.1, as the difference of total energies with and without a core hole, corrected on a surface for the hole's periodic images. Each functional takes the same structure, which r²SCAN+rVV10 in our DFT code relaxed, mostly from a learned potential's proposal. Each element's binding energies are tied to one measured line, so the functionals' agreement on their size shows little, and it's their changes between members that test them. The runs have a frozen core, and on our test molecules r²SCAN's 2p shifts of Al, Si, P and S were on average 6 to 7% larger than all-electron PySCF's, by up to 0.6 eV, and some metals' were off by as large a share or more. A small shift whose initial- and final-state parts nearly cancel can be off by a larger one. A member with unlike atoms of an element gives the sort that its note names. Unless the quantity names an element, that atom can be of another element from one member to the next, as the one that binds comes first. Outside metals each face has its own zero, its vacuum level, so a change of binding energy between faces includes that of their potentials, and spectra wouldn't show it as it stands. Members can differ in their site and coverage, and their own records have the known errors."], "members": [{"member": "GaMe3", "note": "2p3/2 of Ga in GaMe3, bonded to 3 C, and to 2 Ni of the surface; counted from free GaMe3's Ga bonded to 3 C; its sort is unchecked against measurements", "r²SCAN": -2.26, "RPBE": -2.32, "PBEsol": -2.21}, {"member": "GaEt3", "note": "2p3/2 of Ga in GaEt3, bonded to 3 C, and to 2 Ni of the surface; counted from free GaEt3's Ga bonded to 3 C; its own record has a doubt; its sort is unchecked against measurements", "r²SCAN": -1.86, "RPBE": -1.91, "PBEsol": -1.8}], "agreement": {"margin": 0.1, "all methods": {"on_each_member's_sign": {"agree": 2, "disagree": 0}, "on_each_pair's_order": {"agree": 1, "disagree": 0}}, "RPBE against r²SCAN": {"on_each_member's_sign": {"agree": 2, "disagree": 0}, "on_each_pair's_order": {"agree": 1, "disagree": 0}, "mean_difference": -0.055, "mean_absolute_difference_as_percent_of_the_mean_size": 2.7, "mean_absolute_difference_in_changes_between_members_as_percent_of_their_mean_size": 2.5}, "PBEsol against r²SCAN": {"on_each_member's_sign": {"agree": 2, "disagree": 0}, "on_each_pair's_order": {"agree": 1, "disagree": 0}, "mean_difference": 0.055, "mean_absolute_difference_as_percent_of_the_mean_size": 2.7, "mean_absolute_difference_in_changes_between_members_as_percent_of_their_mean_size": 2.5}}}, {"quantity": "C 1s binding energy from the Fermi level, in eV", "methods_and_checks": ["Plane-wave PAW DFT in VASP 6.6.1, as the difference of total energies with and without a core hole, corrected on a surface for the hole's periodic images. Each functional takes the same structure, which r²SCAN+rVV10 in our DFT code relaxed, mostly from a learned potential's proposal. Each element's binding energies are tied to one measured line, so the functionals' agreement on their size shows little, and it's their changes between members that test them. The runs have a frozen core, and on our test molecules r²SCAN's 2p shifts of Al, Si, P and S were on average 6 to 7% larger than all-electron PySCF's, by up to 0.6 eV, and some metals' were off by as large a share or more. A small shift whose initial- and final-state parts nearly cancel can be off by a larger one. A member with unlike atoms of an element gives the sort that its note names. Unless the quantity names an element, that atom can be of another element from one member to the next, as the one that binds comes first. Outside metals each face has its own zero, its vacuum level, so a change of binding energy between faces includes that of their potentials, and spectra wouldn't show it as it stands. Members can differ in their site and coverage, and their own records have the known errors."], "members": [{"member": "GaMe3", "note": "1s of C in GaMe3, bonded to 3 H and Ga, and to Ni of the surface; its sort is unchecked against measurements", "r²SCAN": 283.36, "RPBE": 283.44, "PBEsol": 283.49}, {"member": "GaEt3", "note": "1s of C in GaEt3, bonded to 2 H, C and Ga, and to Ni of the surface; its own record has a doubt; its sort is unchecked against measurements", "r²SCAN": 283.45, "RPBE": 283.52, "PBEsol": 283.62}], "agreement": {"margin": 0.1, "all methods": {"on_each_member's_sign": {"agree": 2, "disagree": 0}, "on_each_pair's_order": {"agree": 0, "disagree": 0, "too_close_to_tell": 1}}, "RPBE against r²SCAN": {"on_each_member's_sign": {"agree": 2, "disagree": 0}, "on_each_pair's_order": {"agree": 0, "disagree": 0, "too_close_to_tell": 1}, "mean_difference": 0.075, "mean_absolute_difference_as_percent_of_the_mean_size": 0.0, "mean_absolute_difference_in_changes_between_members_as_percent_of_their_mean_size": null}, "PBEsol against r²SCAN": {"on_each_member's_sign": {"agree": 2, "disagree": 0}, "on_each_pair's_order": {"agree": 0, "disagree": 0, "too_close_to_tell": 1}, "mean_difference": 0.15, "mean_absolute_difference_as_percent_of_the_mean_size": 0.1, "mean_absolute_difference_in_changes_between_members_as_percent_of_their_mean_size": null}}}]}